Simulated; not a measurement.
{"formula": "CuCo2(PO4)2", "space_group": "P-1", "property": "orbital make-up of the electronic states", "method": {"name": "r²SCAN+U (U = 2.3 eV on Co), with Löwdin's projections of the states", "program": "our DFT code", "known_error": "In our tests on eleven compounds of Cr to Ni, VASP's U, which acts on other orbitals than our DFT code's, gave the d states 1 to 9 points more of the valence edge, in one made the lowest empty state another band's, and moved the d states' centre up by up to 0.4 eV and the anion's p down by up to 0.6 in the five where those were compared, while another choice of orbitals often changes a share by 10 to 60% of itself."}, "notes": ["Our DFT code projects the states on free atoms' orbitals, made orthogonal by Löwdin's method, and our own script averages over energy, so counts and shares are approximate.", "A shell's centre is the mean energy of the middle 80% of its filled states, over all its element's atoms, and its marks are the means around their 10% and 90% points. Its count includes its share of the bonds, so a formally empty shell has one too.", "What a shell has below the lowest energy that is counted, as in the 2s bands of N, O and F, is left out, so its count can be short.", "Energies are from the valence-band top, and states are counted down to −12 eV. A shell may have gaps between its marks, so its centre is a mean and needn't be a level. Weight in a distant band can pull a mark far out, and the centre too.", "The U lowers the filled states of the shell that it acts on and raises the empty ones, so these figures depend on its size.", "The shares of the highest filled and the lowest empty state are means over any states that are degenerate with them. Those within 0.3 eV can differ, since a flatter band nearby can outweigh that state.", "The rest of the states lies in shells that aren't named, such as most elements' outer s, or in no orbital, as between the atoms. Most metals' empty p shells aren't projected on, so their neighbours' counts and shares take in part of that weight.", "The remaining notes are on the crystal's structure and ground state.", "r²SCAN+U can choose the wrong magnetic order, or give one to a crystal that really has none."], "caution": "The crystal's structure or ground state is in some doubt; see the notes after the results.", "values": {"filled_shells": {"Cu 3d": {"electrons_per_atom": 9.2, "centre_eV": -2.14, "lower_mark_eV": -4.7, "upper_mark_eV": -0.9}, "Co 3d": {"electrons_per_atom": 7.2, "centre_eV": -2.59, "lower_mark_eV": -5.4, "upper_mark_eV": -0.5}, "P 3p": {"electrons_per_atom": 1.0, "centre_eV": -6.05, "lower_mark_eV": -7.2, "upper_mark_eV": -2.8}, "O 2p": {"electrons_per_atom": 5.1, "centre_eV": -3.86, "lower_mark_eV": -7.3, "upper_mark_eV": -1.1}}, "shares_within_0.3_eV_of_the_valence_band_top_percent": {"Co 3d": 44, "O 2p": 42, "Cu 3d": 12, "the rest": 2}, "shares_within_0.3_eV_of_the_conduction_band_bottom_percent": {"Cu 3d": 64, "O 2p": 29, "P 3p": 1, "Co 3d": 1, "the rest": 6}, "shares_of_the_highest_filled_state_percent": {"O 2p": 46, "Co 3d": 37, "Cu 3d": 14, "the rest": 2}, "shares_of_the_lowest_empty_state_percent": {"Cu 3d": 66, "O 2p": 26, "P 3p": 1, "the rest": 7}}, "structure": {"cell": {"a": 4.819, "b": 5.241, "c": 6.482, "alpha": 72.38, "beta": 86.6, "gamma": 68.45}, "sites": [["Cu", "1a", 0, 0, 0], ["Co", "2i", 0.289, 0.2486, 0.3171], ["P", "2i", 0.3608, 0.3522, 0.782], ["O", "2i", 0.1546, 0.6584, 0.6684], ["O", "2i", 0.2361, 0.2242, -0.0022], ["O", "2i", 0.3281, 0.6442, 0.1687], ["O", "2i", 0.3969, 0.1552, 0.638]], "relaxed_in": "r²SCAN+U (U = 2.3 eV on Co)", "starting_structure": "a calculated one from the Open Quantum Materials Database"}, "ground_state": {"method": "r²SCAN+U", "program": "our DFT code", "energy_above_hull_meV_per_atom": 0, "magnetic_order": "antiferromagnetic", "kind_of_order_is_decided_in_this_method": false}, "notes_on_the_results": {"notes": ["The remaining notes are on the crystal's structure and ground state.", "The magnetic order is undecided, since the lowest states are too close to rank with confidence.", "The electrons with a U may settle in several states, and this is the lowest that a search found in this cell.", "The crystal has moments on Cu, which has no U, and in our tests on such compounds the gap in r²SCAN+U was typically a third of HSE06's."]}, "run_times": {"this_property": ["Our DFT code, r²SCAN+U single point with density of states (26 atoms, 90 k-points, 780-point k-mesh for the density of states, spin-polarised): 1.9 min on 16 vCPUs (AMD EPYC)."]}}